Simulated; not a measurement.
{"formula": "AgPN2", "space_group": "I-42d", "property": "Seebeck coefficient against doping and temperature", "of": {"carriers": "holes"}, "method": {"name": "Boltzmann equation at a constant relaxation time, on r²SCAN's bands with spin–orbit coupling", "program": "The DFT code and BoltzTraP2 26.3.1", "known_error": "In our only tests with gaps over 1 eV in r²SCAN, on three oxides and TiCoSb, whose gaps reach 2.2 eV, it fell short of all 14 measured coefficients, typically by a third."}, "notes": ["BoltzTraP2 interpolated the bands from 196 k-points that symmetry leaves distinct, and misses further points near the edges by about 1 meV.", "Each mass is that of one parabolic band with as many holes and the same conductivity or Seebeck coefficient.", "The values without an axis are for grains of all orientations side by side.", "While one sign of carrier conducts, the coefficient depends on how the relaxation time changes with energy, and not on its length. The second set of values has scattering in proportion to the density of states, which in doped crystals missed measurements by more, nearly always falling short, and sometimes had the wrong sign.", "Doping only moves the Fermi level in the static crystal's bands, which is crude at 10²¹ per cm³. Phonon drag and polarons are left out, and whether the crystal can be so doped or so heated isn't calculated.", "The remaining notes are on the crystal's structure and ground state.", "The gap in r²SCAN is typically 20 to 30% too narrow, by our tests."], "caution": "Some of these results are doubtful; see the notes after them.", "values": {"net_doping_per_cm3": [1e+18, 1e+19, 1e+20, 1e+21], "seebeck_coefficient_microvolt_per_K": {"300 K": [616, 419, 231, 114], "600 K": [761, 563, 368, 198], "900 K": [834, 635, 438, 250]}, "seebeck_coefficient_with_scattering_by_density_of_states_microvolt_per_K": {"300 K": [546, 348, 159, 5], "600 K": [650, 452, 256, 81], "900 K": [725, 527, 330, 145]}, "seebeck_coefficient_by_axis_microvolt_per_K": {"a": {"300 K": [622, 425, 237, 119], "600 K": [770, 572, 378, 207], "900 K": [844, 645, 448, 259]}, "c": {"300 K": [606, 408, 220, 103], "600 K": [739, 541, 346, 175], "900 K": [807, 608, 411, 222]}}, "conductivity_over_relaxation_time_1e18_per_ohm_m_s": {"300 K": [0.019, 0.19, 1.9, 15], "600 K": [0.014, 0.13, 1.3, 12], "900 K": [0.0099, 0.099, 0.98, 9.1]}, "conductivity_over_relaxation_time_by_axis_1e18_per_ohm_m_s": {"a": {"300 K": [0.019, 0.19, 1.8, 16], "600 K": [0.014, 0.14, 1.4, 12], "900 K": [0.011, 0.11, 1.1, 10]}, "c": {"300 K": [0.02, 0.19, 1.9, 13], "600 K": [0.012, 0.12, 1.2, 9.7], "900 K": [0.008, 0.08, 0.79, 7.0]}}, "fermi_level_below_the_valence_band_top_eV": {"300 K": [-0.12, -0.06, 0.01, 0.11], "600 K": [-0.31, -0.2, -0.07, 0.06], "900 K": [-0.55, -0.37, -0.19, 0.0]}, "conductivity_mass_in_electron_masses": {"300 K": [1.5, 1.5, 1.5, 1.9], "600 K": [2.1, 2.1, 2.1, 2.5], "900 K": [2.8, 2.8, 2.9, 3.1]}, "seebeck_mass_in_electron_masses": {"300 K": [2.6, 2.6, 2.7, 4.2], "600 K": [4.0, 4.0, 4.1, 4.7], "900 K": [4.6, 4.6, 4.7, 4.9]}, "highest_power_factor_over_relaxation_time_1e10_W_per_m_K2_s": {"300 K": 19, "600 K": 45, "900 K": 57}, "doping_at_that_power_factor_per_cm3": {"300 K": 1e+21, "600 K": 1e+21, "900 K": 1e+21}, "seebeck_coefficient_at_that_power_factor_microvolt_per_K": {"300 K": 114, "600 K": 198, "900 K": 250}, "gap_of_these_bands_eV": 2.3}, "structure": {"cell": {"a": 4.868, "c": 7.447}, "sites": [["Ag", "4a", 0, 0, 0], ["P", "4b", 0, 0, 0.5], ["N", "8d", 0.3785, 0.25, 0.125]], "relaxed_in": "r²SCAN", "starting_structure": "a calculated one from the Alexandria database"}, "ground_state": {"method": "r²SCAN", "program": "dft", "energy_above_hull_meV_per_atom": 114, "magnetic_order": "none"}, "notes_on_the_results": {"notes": ["The bands have a gap of 2.30 eV, against a gap of 2.36 eV without spin–orbit coupling.", "Within 0.3 eV of their top, the valence bands have maxima at a point near k = (0.38, 0.37, 0) (4 valleys, in one spin–orbit branch), at a point near k = (0.4, 0.4, 0) (4 valleys, in one spin–orbit branch, 0.10 eV lower), at the zone-boundary point k = (0.5, 0, 0.5) (4 valleys, 0.14 eV lower), at a point near k = (0.69, 0, 0.02) (4 valleys, 0.20 eV lower) and further off at other points. Here k is in the reciprocal axes of the conventional cell. Valleys with a barrier of under 15 meV between them count as one. Where the coupling parts the spins, a valley that is named for a point may lie beside it.", "The highest power factor is sought among the dopings of 10¹⁷ to 10²¹ per cm³ that give the coefficient the carriers' own sign, and leave the Fermi level within 0.5 eV of the gap. At 300, 600 and 900 K it is still rising at one of those limits."]}, "run_times": {"this_property": ["r²SCAN+SOC single point with band energies, 2 runs (8 atoms, 5×5×5 k-mesh): 7 s (bands at 50 k-points) and 16 s (bands at 166 k-points) on 16 vCPUs (AMD EPYC).", "r²SCAN+SOC single point with band energies (8 atoms, 5×5×5 k-mesh, bands at 20 k-points): 14 s on 4 vCPUs (AMD EPYC).", "BoltzTraP2, band interpolation and Boltzmann transport (8 atoms, 10 bands, 196 irreducible k-points): 10 s on 4 vCPUs (AMD EPYC).", "BoltzTraP2, band interpolation and search for valleys (8 atoms, 10 bands, 196 irreducible k-points): 4 s on 4 vCPUs (AMD EPYC).", "Together these used 8.0 vCPU-minutes."]}}